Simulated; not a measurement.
{"material": "amorphous SiO₂/largely crystalline HfO₂ with an oxide layer of Mg", "family": "dipole layers between amorphous silica and largely crystalline hafnia", "design": {"dopant": "Mg", "codopant": null, "share": 50}, "added_cations_1e14_per_cm2": {"Mg": 7.26}, "method": "Learned potentials made this structure. NEP89 quenched the two films, and PET-MAD relaxed them, and then, with every mass set to 25 u, melted the middle of the stack at 5000 K, held it at 3200 K for 4.5 ps, cooled it to 1400 K in 9 ps and then to 100 K, and relaxed it. r²SCAN at 500 eV (PAW, Γ point, dipole correction) then relaxed it for up to 12 steps, towards 0.12 eV/Å. Atoms tagged 0 stayed where the potentials put them, and those tagged 2 moved as one body. A threshold shift is the vacuum step of a blank, which is the same stack with a layer of HfO₂, less this stack's.", "check_against_measurements": "This method missed its check: for six elements, differences between mean shifts were 0.32 V off, where 0.25 was allowed and predicting no change gives 0.44. That supports a large change's direction, and not its size. The other quantities are unchecked.", "limits": "There is no silicon channel, gate metal or fixed charge, and the layer was put at the interface by hand. The potentials have no explicit long-range electrostatics. PET-MAD's energies favour large dipoles more than r²SCAN's do, so it probably exaggerates differences between layers. The slab's free faces can set its gap.", "note": "This is one small glass. Its step scatters by about 0.8 V from glass to glass, so only the mean of many is a prediction. A state's shares are as the DFT code divides it among the atoms, and another division would give other shares.", "caution": "Some of these results are doubtful; see the notes after them.", "zero_of_the_shifts": "The blank only adds HfO₂ to HfO₂, which should shift nothing, yet its vacuum step lies 0.26 ± 0.05 V from that of the stack with no layer, for an unknown cause. So the zero of these shifts is unsure by about that much, and those from the blank were mostly more negative than the measured ones.", "threshold_shift_of_all_cells_V": {"mean": -0.404, "standard_error": 0.085, "cells": 128, "mean_from_the_stack_with_no_layer": -0.139}, "r2SCAN": {"vacuum_step_hafnia_less_silica_eV": -0.995, "slab_gap_eV": 4.201, "highest_filled_state_shares": {"O": 0.94, "Si": 0.0, "Hf": 0.03, "Mg": 0.02}, "lowest_empty_state_shares": {"O": 0.57, "Si": 0.03, "Hf": 0.32, "Mg": 0.09}, "threshold_shift_V": -0.645, "largest_force_left_eV_per_angstrom": 0.192, "dopants": {"Mg": {"effective_coordination_number": 4.2, "oxygen_bond_angstrom": 2.027, "share_of_its_oxygens_on_Si": 0.38, "share_of_its_oxygens_on_Hf": 0.69}}, "Si_O_Si_bridges": 44, "oxygens_on_one_Si": 8, "O_O_bonds": 0}, "HSE06_on_that_structure": {"vacuum_step_hafnia_less_silica_eV": -1.096, "slab_gap_eV": 5.23}, "structure_from_the_learned_potentials": {"cell_angstrom": [10.5, 10.5, 28.0], "elements": "O O Si O Si O Si O O O O Si O Si O O Si O O O O O O Si O O O O Si O O O Si Si Si O O Si O O Si O Si O O Si Si O O Si O Si Si O Si Si O O O O O O O O O O O Si O O Si Si O O Hf Hf O O O Hf Hf O O O O Hf Hf O Hf O Hf Hf O O O O O O O Hf Hf O O O O O O O O O Hf Hf O O O Hf Hf O O Hf O Hf O O O O Hf O Hf Hf O Hf Hf O O O O O Hf O Hf O O O Mg O Mg O Mg O O O Mg Mg Mg O O Mg O Mg", "tags": "0000110011101101010100000011000010000101101100111010111101000110010010101112212211121221222121112122111121111221121212222122211122211222121212211111111111111111", "positions_angstrom": [[2.664, 7.051, 7.432], [5.564, 3.476, 7.903], [6.219, 0.589, 6.933], [2.446, 10.055, 8.843], [4.308, 4.168, 11.69], [6.765, 9.76, 9.805], [6.163, 3.412, 6.402], [1.375, 8.033, 5.399], [8.424, 9.312, 11.683], [7.507, 7.138, 10.27], [10.449, 7.024, 11.948], [8.824, 4.387, 7.22], [4.6, 5.743, 11.846], [6.08, 1.868, 12.329], [7.292, 1.156, 8.045], [1.396, 5.411, 10.454], [5.41, 6.345, 5.909], [4.161, 7.178, 9.764], [6.736, 7.254, 5.6], [0.054, 9.828, 10.077], [0.376, 8.959, 7.65], [8.032, 5.595, 7.9], [9.531, 3.603, 8.461], [0.558, 3.048, 8.483], [3.46, 4.846, 8.481], [6.916, 9.828, 6.198], [5.502, 3.432, 12.568], [6.307, 1.616, 10.729], [0.179, 8.973, 6.052], [4.008, 6.889, 5.215], [3.392, 2.081, 8.503], [5.607, 4.732, 5.585], [1.312, 3.997, 11.237], [7.649, 8.38, 6.39], [3.836, 6.4, 8.359], [9.908, 4.815, 6.08], [5.872, 1.86, 5.936], [9.55, 10.435, 11.144], [5.21, 6.528, 7.508], [1.55, 7.852, 9.86], [0.464, 0.592, 13.88], [7.77, 8.082, 8.001], [4.392, 7.279, 11.368], [9.856, 6.709, 9.316], [9.162, 8.438, 5.753], [3.307, 0.58, 7.881], [8.325, 6.849, 8.879], [9.685, 1.393, 14.528], [0.14, 3.984, 12.322], [0.934, 4.253, 5.974], [2.768, 3.796, 11.985], [4.21, 3.451, 8.767], [7.248, 0.816, 9.661], [4.925, 0.904, 12.912], [1.118, 9.176, 9.066], [7.166, 8.607, 10.869], [0.987, 2.714, 5.353], [4.68, 3.566, 10.272], [1.383, 4.032, 7.504], [1.86, 5.415, 5.341], [4.829, 0.07, 7.629], [1.098, 2.922, 10.006], [8.717, 1.052, 10.303], [2.594, 0.757, 6.426], [7.766, 3.491, 6.421], [7.443, 1.881, 13.211], [0.278, 0.039, 5.545], [2.464, 6.873, 5.812], [5.786, 8.269, 11.74], [0.528, 1.597, 7.734], [0.51, 6.773, 10.496], [1.073, 1.298, 6.204], [2.362, 6.718, 18.068], [10.481, 8.408, 17.055], [9.068, 4.969, 18.691], [2.424, 8.62, 22.364], [0.954, 8.623, 20.971], [10.378, 0.729, 12.286], [8.924, 8.631, 20.764], [2.426, 1.618, 22.364], [9.14, 8.689, 18.519], [5.502, 5.795, 14.489], [6.001, 0.336, 15.347], [1.278, 10.371, 22.785], [9.756, 0.008, 19.058], [2.425, 5.116, 22.362], [10.342, 3.369, 21.249], [2.417, 3.343, 18.427], [7.678, 5.121, 22.348], [3.723, 6.868, 22.734], [5.088, 6.87, 21.258], [3.315, 1.509, 18.626], [3.722, 10.369, 22.739], [4.707, 5.059, 17.128], [9.995, 6.852, 14.966], [2.336, 6.579, 15.125], [8.925, 1.62, 20.766], [8.307, 10.09, 16.328], [0.957, 5.118, 20.966], [5.086, 10.37, 21.261], [3.404, 5.02, 18.724], [6.938, 1.391, 17.74], [2.376, 10.239, 18.564], [7.468, 5.304, 17.37], [3.67, 8.624, 20.778], [8.949, 2.653, 16.758], [10.292, 5.086, 17.054], [4.872, 3.331, 19.1], [8.565, 4.446, 13.948], [6.2, 8.621, 20.965], [5.089, 3.369, 21.258], [3.793, 1.212, 14.832], [10.166, 3.321, 19.17], [6.202, 1.618, 20.972], [7.255, 8.403, 17.995], [10.343, 6.87, 21.247], [3.527, 8.595, 18.626], [8.975, 6.873, 22.716], [6.532, 10.368, 22.783], [7.677, 8.621, 22.35], [8.928, 5.122, 20.763], [0.806, 6.675, 16.518], [1.278, 3.37, 22.785], [8.973, 10.373, 22.727], [3.674, 1.617, 20.778], [3.493, 9.746, 14.535], [7.805, 1.405, 15.462], [4.765, 8.476, 17.068], [7.68, 1.619, 22.354], [10.34, 10.373, 21.251], [3.722, 3.366, 22.734], [6.115, 10.028, 17.212], [8.865, 1.833, 18.602], [6.202, 5.121, 20.964], [6.533, 3.374, 22.779], [1.28, 6.867, 22.78], [4.791, 6.818, 19.193], [8.973, 3.372, 22.72], [3.901, 5.196, 15.255], [3.674, 5.116, 20.778], [6.294, 3.486, 17.619], [0.956, 1.621, 20.969], [6.534, 6.872, 22.778], [7.646, 3.455, 19.094], [9.897, 5.764, 13.286], [4.099, 1.346, 16.841], [6.618, 4.295, 14.026], [1.845, 1.345, 14.158], [9.58, 8.809, 15.338], [6.637, 3.155, 15.645], [3.75, 3.338, 14.771], [4.94, 10.289, 19.044], [4.708, 9.449, 13.095], [9.291, 2.774, 13.053], [8.821, 4.502, 15.858], [9.827, 6.851, 19.136], [3.399, 8.073, 12.333], [6.008, 6.839, 17.603], [0.516, 9.509, 14.219], [2.208, 8.366, 13.973]]}, "structure_after_r2SCAN": {"cell_angstrom": [10.5, 10.5, 28.0], "elements": "O O Si O Si O Si O O O O Si O Si O O Si O O O O O O Si O O O O Si O O O Si Si Si O O Si O O Si O Si O O Si Si O O Si O Si Si O Si Si O O O O O O O O O O O Si O O Si Si O O Hf Hf O O O Hf Hf O O O O Hf Hf O Hf O Hf Hf O O O O O O O Hf Hf O O O O O O O O O Hf Hf O O O Hf Hf O O Hf O Hf O O O O Hf O Hf Hf O Hf Hf O O O O O Hf O Hf O O O Mg O Mg O Mg O O O Mg Mg Mg O O Mg O Mg", "tags": "0000110011101101010100000011000010000101101100111010111101000110010010101112212211121221222121112122111121111221121212222122211122211222121212211111111111111111", "positions_angstrom": [[2.664, 7.051, 7.432], [5.564, 3.476, 7.903], [6.219, 0.589, 6.933], [2.446, 10.055, 8.843], [4.255, 4.129, 11.698], [6.735, 9.688, 9.781], [6.163, 3.412, 6.402], [1.375, 8.033, 5.399], [8.406, 9.236, 11.642], [7.479, 7.081, 10.25], [10.333, 6.914, 11.92], [8.824, 4.387, 7.22], [4.576, 5.694, 11.938], [5.9, 1.728, 12.245], [7.292, 1.156, 8.045], [1.332, 5.367, 10.434], [5.41, 6.345, 5.909], [4.142, 7.123, 9.811], [6.736, 7.254, 5.6], [-0.038, 9.849, 9.968], [0.376, 8.959, 7.65], [8.032, 5.595, 7.9], [9.531, 3.603, 8.461], [0.558, 3.048, 8.483], [3.46, 4.846, 8.481], [6.916, 9.828, 6.198], [5.451, 3.325, 12.522], [6.086, 1.509, 10.63], [0.179, 8.973, 6.052], [4.008, 6.889, 5.215], [3.392, 2.081, 8.503], [5.607, 4.732, 5.585], [1.245, 3.945, 11.213], [7.649, 8.38, 6.39], [3.836, 6.4, 8.359], [9.908, 4.815, 6.08], [5.872, 1.86, 5.936], [9.471, 10.383, 11.075], [5.21, 6.528, 7.508], [1.506, 7.87, 9.92], [0.274, 0.434, 13.797], [7.77, 8.082, 8.001], [4.386, 7.245, 11.428], [9.857, 6.72, 9.262], [9.162, 8.438, 5.753], [3.307, 0.58, 7.881], [8.316, 6.844, 8.869], [9.423, 1.113, 14.378], [0.024, 3.849, 12.245], [0.934, 4.253, 5.974], [2.706, 3.752, 11.932], [4.21, 3.451, 8.767], [7.151, 0.764, 9.648], [4.698, 0.863, 12.893], [1.108, 9.176, 9.066], [7.125, 8.544, 10.862], [0.987, 2.714, 5.353], [4.67, 3.604, 10.266], [1.383, 4.032, 7.504], [1.86, 5.415, 5.341], [4.829, 0.07, 7.629], [1.089, 2.87, 9.987], [8.587, 1.046, 10.353], [2.594, 0.757, 6.426], [7.766, 3.491, 6.421], [7.301, 1.511, 13.014], [0.278, 0.039, 5.545], [2.464, 6.873, 5.812], [5.792, 8.195, 11.774], [0.528, 1.597, 7.734], [0.462, 6.741, 10.482], [1.073, 1.298, 6.204], [2.148, 6.186, 17.8], [10.381, 7.991, 16.939], [8.774, 4.39, 18.434], [2.147, 8.062, 22.118], [0.677, 8.065, 20.725], [10.347, 0.656, 12.189], [8.647, 8.073, 20.518], [2.149, 1.06, 22.118], [8.94, 8.142, 18.308], [5.466, 5.714, 14.718], [6.0, -0.491, 15.0], [1.001, 9.813, 22.539], [9.516, -0.542, 18.869], [2.148, 4.558, 22.116], [10.065, 2.811, 21.003], [2.108, 2.852, 18.221], [7.402, 4.563, 22.102], [3.446, 6.311, 22.488], [4.811, 6.312, 21.013], [3.109, 1.14, 18.364], [3.445, 9.811, 22.493], [4.438, 4.508, 16.948], [9.794, 6.596, 14.798], [2.121, 6.438, 14.954], [8.648, 1.062, 20.52], [8.223, 9.646, 16.264], [0.68, 4.561, 20.72], [4.809, 9.812, 21.015], [3.132, 4.536, 18.508], [6.646, 0.815, 17.411], [2.286, 9.807, 18.182], [7.209, 4.677, 17.089], [3.394, 8.066, 20.532], [8.68, 2.133, 16.567], [10.044, 4.62, 16.807], [4.577, 2.765, 18.901], [8.36, 4.161, 13.782], [5.923, 8.063, 20.719], [4.812, 2.811, 21.012], [3.452, 1.242, 14.629], [9.86, 2.754, 18.92], [5.925, 1.06, 20.726], [7.091, 7.75, 17.694], [10.066, 6.312, 21.001], [3.383, 8.137, 18.347], [8.698, 6.315, 22.471], [6.255, 9.81, 22.537], [7.4, 8.063, 22.104], [8.651, 4.564, 20.518], [0.559, 6.25, 16.32], [1.001, 2.812, 22.539], [8.696, 9.815, 22.481], [3.397, 1.059, 20.532], [3.234, 9.779, 14.523], [7.565, 0.912, 15.218], [4.577, 7.912, 16.749], [7.403, 1.061, 22.108], [10.063, 9.815, 21.005], [3.445, 2.808, 22.488], [6.039, 9.357, 16.948], [8.564, 1.257, 18.364], [5.925, 4.563, 20.718], [6.256, 2.816, 22.534], [1.004, 6.31, 22.534], [4.564, 6.279, 18.931], [8.696, 2.814, 22.474], [3.714, 5.142, 15.157], [3.397, 4.558, 20.532], [5.937, 2.853, 17.343], [0.679, 1.063, 20.723], [6.257, 6.314, 22.532], [7.316, 2.851, 18.825], [9.685, 5.554, 13.143], [4.027, 1.361, 16.598], [6.426, 4.156, 14.053], [1.532, 1.361, 14.146], [9.517, 8.516, 15.213], [6.377, 2.607, 15.343], [3.544, 3.37, 14.483], [4.818, 9.657, 18.747], [4.789, 9.357, 13.464], [9.103, 2.546, 12.836], [8.658, 3.898, 15.664], [9.575, 6.283, 18.885], [3.427, 8.011, 12.444], [5.809, 6.212, 17.251], [0.398, 9.362, 14.116], [2.106, 8.272, 13.937]]}, "notes_on_the_results": {"known_limit": "The melt's height was fixed by an assumed volume for each oxide, mostly near its crystal's, so the added thickness largely repeats that input, and says little about which volumes suit a glass. Also, the blank's own HfO₂ opens about two Si–O–Si bridges a cell, and leaves about four more oxygens on one Si, so a gain in bridges against the blank needn't mean that a layer makes any. "}, "run_times": ["melt and quench of 2 cells with the learned potential PET-MAD, 64 runs (160 atoms): 1,959 to 4,689 s each on 4 vCPUs (AMD EPYC, Intel Xeon).", "r²SCAN relaxation, 128 runs (160 atoms): 95 to 532 s each on 16 vCPUs (AMD EPYC, Intel Xeon).", "HSE06 single point, 4 runs (160 atoms): 400 to 609 s each on 16 vCPUs (AMD EPYC, Intel Xeon)."]}